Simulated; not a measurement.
{"formula": "RhIrCuSn", "space_group": "F-43m", "property": "Bader charges", "method": {"name": "r²SCAN, with Bader's analysis of the density", "program": "our DFT code", "known_error": "In our tests on over 100 crystals, our DFT code's and VASP's mean charges of an element differed by 0.01 e in the median, and by about 0.3 e at most, in perchlorates, where our DFT code's match a calculation with all the electrons."}, "notes": ["A Bader charge is not an oxidation state: in a salt it's usually smaller, and in an alloy it also counts how the atoms share the space.", "Our own script averages the atoms' charges, and gives any maximum of the density on a bond between two like atoms of a non-metal or metalloid to those atoms.", "Electrons between the atoms, as in an electride, count as an atom's unless the density has a maximum there.", "The values leave out spin–orbit coupling."], "values": {"mean_charges_e": {"Rh": -0.42, "Ir": -0.84, "Cu": 0.28, "Sn": 0.97}, "mean_basin_volumes_Å3": {"Rh": 15.9, "Ir": 18.6, "Cu": 10.6, "Sn": 13.7}}, "structure": {"cell": {"a": 6.175}, "sites": [["Rh", "4a", 0, 0, 0], ["Ir", "4b", 0.5, 0.5, 0.5], ["Cu", "4c", 0.25, 0.25, 0.25], ["Sn", "4d", 0.75, 0.75, 0.75]], "relaxed_in": "r²SCAN", "starting_structure": "a calculated one from the Alexandria database"}, "ground_state": {"method": "r²SCAN", "program": "our DFT code", "energy_above_hull_meV_per_atom": 42, "magnetic_order": "none"}, "run_times": {"this_property": ["Our DFT code, r²SCAN single point with Bader charges (4 atoms, 15×15×15 k-mesh): 14 s on 4 vCPUs (AMD EPYC)."]}}